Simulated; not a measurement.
{"step": "RuO(PhEt)* → RuO* + PhEt*", "abbreviations": {"PhEt": "ethylbenzene, C8H10"}, "face": "Ru(0001)", "about": "Part of a network of reactions for the thermal atomic layer deposition of Ru on itself. The slab was cut from the crystal at rev-vdW-DF2's lattice (a = 2.711, c = 4.276 Å), and is 6.4 Å thick, with its lowest 50% of atoms held. In rev-vdW-DF2's tests of this slab with Cl, CO and an adatom, a finer k-mesh than the energies' moved an energy of adsorption by up to 0.01 eV (0.5%), a wider cell (where the site was the same) by 0.01 eV (0.6%), and more held layers by 0.07 eV (3.3%), where the percentages are of those energies' mean size.", "method": "Plane-wave PAW DFT in our DFT code. rev-vdW-DF2 made the structures and vibrations, from starts that learned potentials proposed, and r²SCAN+rVV10, optB88-vdW and RPBE are single points on those structures. optB88-vdW is close kin to rev-vdW-DF2, so their agreement shows little, and RPBE has no dispersion, so it binds large fragments too weakly. A star marks what is adsorbed. Each fragment is alone in its cell on a clean face, where a film that grows is crowded and rough. Energies are electronic, with no zero-point energy unless they say so. The slab is Ru100, with its lowest 50 atoms held, in a cell of 1.59 nm² by 25 Å, with a dipole correction. Its k-mesh is 2×2 shifted for structures and 3×3 shifted for energies, which are extrapolated from a Gaussian smearing of 0.2 eV. Each energy had a search for lower electronic states. rev-vdW-DF2's also tested for a magnet, and the other methods have spin only where it found one. Wavenumbers are with the slab held still, so by the reduced mass the stretch of a bond to one of its atoms is too low, by up to about half where that atom is much the lighter. Reactants and products are each at their lowest found, and apart, from runs that aren't among those timed here. Atoms count as bonded within 1.22 times the sum of their covalent radii plus 0.1 Å, and hollows of different stacking aren't told apart.", "search": "The learned potential PET-MAD began 64 scans, and refined the lowest. Another learned potential climbed from 32 copies of the lowest tops. DFT tried 1 of the lowest paths, and a lower one may exist. Moves between sites and conformers are taken to be faster than the step. One calculator jumped between all these structures, which is the likely cause of any warning on its trajectory's energy.", "known_errors": ["Against 15 barriers of small molecules on Ru, Rh, Ir and NiAl, derived from measurements (three are those of functionals that match molecular beams, one of them RPBE), the mean absolute error was 0.41 eV (46% of the mean size) in rev-vdW-DF2, 0.50 (55%) in r²SCAN+rVV10, 0.35 (39%) in optB88-vdW and 0.16 (18%) in RPBE. On average rev-vdW-DF2 put the 7 from the gas 0.56 eV (77%) too low, the 5 splittings on the surface 0.29 eV (31%) too low and the 3 recombinations 0.28 eV (22%) too high. In rev-vdW-DF2, 29 differences between them of over 0.2 eV (0.87 on average) were 58% off, and 86% had the right sign. So rev-vdW-DF2 missed our pass mark (0.2 eV and 25%, with differences under 50% off and 85% right in sign). RPBE met it. Trends between faces are barely tested. No measured case had a halogen, a precursor or a large ligand, or was on Mo or a silicide.", "In all 26 whole reactions that were checked against tabulated enthalpies (of metal halides, carbonyls and RuO₄), all four methods put the way from the gaseous precursor to the film too far uphill, by a mean 1.6 to 1.9 eV a molecule (47% to 57% of the mean size). Their spread doesn't show this error, and how it's shared among the steps is unknown.", "A random 162 steps were searched again on PET-MAD alone, about three times as hard and from another seed. In rev-vdW-DF2 its top was over 0.1 eV lower (about 14% of a typical barrier) in 24, and that much higher in 11. Only 10 of the lower ones were converged saddles that lead to the products, and those were at most 0.5 eV lower.", "As a test of the program alone, VASP made r²SCAN+rVV10 single points on the same structures for 1099 steps of smaller fragments without spin. Its barriers differed from our DFT code's by a mean 0.004 eV (0.6% of their mean size), and by at most 0.03."], "outcome": "The top is a saddle that was converged on DFT's forces, with a negative curvature along its mode. DFT relaxations from its two sides gave the structures before and after it. Those could stop at 0.05 eV/Å, so either may be a shelf and no true minimum. It's the highest point of a path of several stages, not all of which DFT followed. The Ru–C distance is already 2.66 Å in the minimum before this saddle, which is past what counts as a bond. ", "top_above_the_reactants_eV": {"rev-vdW-DF2": 0.66, "r²SCAN+rVV10": 0.71, "optB88-vdW": 0.77, "RPBE": 1.55, "range": "0.89 eV, 96% of their mean size (0.11 eV without RPBE)"}, "reaction_energy_eV": {"rev-vdW-DF2": -0.44, "r²SCAN+rVV10": -0.4, "optB88-vdW": -0.25, "RPBE": 0.01, "range": "0.45 eV, 164% of their mean size (0.19 eV without RPBE)", "signs": "too near zero to tell"}, "rates": {"about": "By transition-state theory, at kT/h over the highest in free energy of the top and the two sides, with no tunnelling, diffusion or count of equivalent paths. Where two fragments meet, a constant is per site, and is to be multiplied by both coverages. The adsorbate's atoms vibrate harmonically on a rigid slab, with imaginary modes and those under 50 cm⁻¹ raised to that, which understates the entropy of what is loosely bound.", "°C": [200, 300, 400], "forward": {"rev-vdW-DF2_zero_point_change_to_the_top_eV": -0.14, "rev-vdW-DF2_prefactor_over_the_top_at_300_°C_per_s": "1.9e+12", "log10_rate_constant_per_s": {"rev-vdW-DF2": [6.6, 7.7, 8.4], "r²SCAN+rVV10": [6.1, 7.3, 8.1], "optB88-vdW": [5.4, 6.7, 7.6], "RPBE": [-2.8, -0.1, 1.8], "range": [9.4, 7.8, 6.6], "range_without_RPBE": [1.2, 1.0, 0.8]}}, "backward": {"rev-vdW-DF2_zero_point_change_to_the_top_eV": -0.02, "rev-vdW-DF2_prefactor_over_the_top_at_300_°C_per_s": "5.3e+11", "log10_rate_constant_per_s": {"rev-vdW-DF2": [0.2, 2.2, 3.7], "r²SCAN+rVV10": [0.1, 2.1, 3.6], "optB88-vdW": [1.0, 2.8, 4.2], "RPBE": [-4.5, -1.7, 0.3], "range": [5.5, 4.5, 3.9], "range_without_RPBE": [0.9, 0.7, 0.6]}}}, "in_rev-vdW-DF2": {"apart": {"RuO(PhEt)*": "Ru to 3 Ru; O to 3 Ru", "RuO*": "Ru to 3 Ru", "PhEt*": "C to 1 Ru (×5)"}, "along_the_path": {"before": {"eV_against_the_top_on_the_structures_mesh": -0.21, "parting_Ru1–C10_Å": 2.66, "bonded": "Ru to 3 Ru; C to 1 Ru (×6); O to 2 Ru"}, "top": {"eV_against_the_top_on_the_structures_mesh": 0.0, "parting_Ru1–C10_Å": 3.43, "bonded": "Ru to 4 Ru; C to 1 Ru (×6); O to 2 Ru"}, "after": {"eV_against_the_top_on_the_structures_mesh": -0.76, "parting_Ru1–C10_Å": 4.47, "bonded": "Ru to 3 Ru; H to 1 Ru; C to 1 Ru (×5); O to 2 Ru"}}, "at_the_top": {"bonds_to_the_slab_Å": {"Ru1–Ru(s)": [2.3, 2.49, 2.96, 3.02], "C9–Ru(s)": [2.41], "C10–Ru(s)": [2.24], "C12–Ru(s)": [2.29], "C14–Ru(s)": [2.23], "C16–Ru(s)": [2.34], "C18–Ru(s)": [2.18], "O20–Ru(s)": [2.07, 2.09]}, "own_bonds_Å": {"C2–C6": 1.52, "C6–C9": 1.52, "C9–C10": 1.42, "C10–C12": 1.46, "C12–C14": 1.43, "C14–C16": 1.45, "C9–C18": 1.47, "C16–C18": 1.43, "Ru1–O20": 1.97}, "bader_charge_e": -1.0, "bader_charges_e": {"Ru1": 0.25, "C2": 0.02, "C6": 0.05, "C9": -0.08, "C10": -0.1, "C12": -0.1, "C14": -0.1, "C16": -0.12, "C18": -0.11, "O20": -0.89}, "work_function_eV": {"clean": 5.29, "with_it": 4.32}, "d_band_centre_of_the_bonded_atoms_when_clean_eV": -1.46, "largest_move_of_a_slab_atom_Å": 0.18, "wavenumbers_cm-1": "79i 40 80 80 107 114 127 185 206 221 256 276 306 323 357 391 432 446 467 506 552 605 703 731 772 781 807 855 859 903 954 961 971 1026 1052 1105 1108 1131 1224 1240 1306 1334 1343 1355 1374 1381 1397 1419 1429 1439 2790 2799 2890 2894 2953 3014 3031 3047 3052 3066", "structure_Å": "Ru1 0.00 0.00 1.92; C2 -2.42 -3.06 3.23; H3 -1.92 -2.29 3.84; H4 -2.31 -4.02 3.74; H5 -1.86 -3.13 2.28; C6 -3.89 -2.75 3.01; H7 -4.41 -2.71 3.99; H8 -4.37 -3.60 2.47; C9 -4.26 -1.45 2.31; C10 -3.39 -0.32 2.27; H11 -2.39 -0.42 2.71; C12 -3.93 1.04 2.20; H13 -3.27 1.84 2.54; C14 -5.34 1.25 2.20; H15 -5.73 2.20 2.56; C16 -6.23 0.11 2.15; H17 -7.27 0.26 2.47; C18 -5.71 -1.22 2.21; H19 -6.35 -2.01 2.61; O20 1.86 0.52 1.54; Ru(s) -0.75 -1.06 0.02; Ru(s) -1.90 1.39 0.02; Ru(s) 2.13 -0.95 0.10; Ru(s) 0.74 1.54 0.10; Ru(s) -3.35 -0.98 0.13; Ru(s) -4.68 1.42 0.08; Ru(s) -6.10 -0.96 0.08"}}, "notes": ["Whatever has over nine atoms other than H is in a wider cell than the rest. Each energy is taken against its own cell's clean slab."], "run_times": ["a search for a fragment's poses with the learned potential PET-MAD (120 atoms): 329 s on 16 vCPUs (AMD EPYC).", "a search for a step's saddles with the learned potential PET-MAD, 2 runs (120 atoms): 4,921 to 5,622 s each on 16 vCPUs (AMD EPYC).", "rev-vdW-DF2 search for a saddle and its ends in our DFT code, with the learned potential PET-MAD choosing the steps, 2 runs (120 atoms): 996 to 4,787 s each on 16 vCPUs (AMD EPYC).", "rev-vdW-DF2 relaxation of a slab in our DFT code (100 atoms): 82 s on 16 vCPUs (AMD EPYC).", "rev-vdW-DF2 single point on a slab in our DFT code, with a search for lower electronic states, 3 runs (100 to 120 atoms): 47 to 1,212 s each on 16 vCPUs (AMD EPYC).", "r²SCAN+rVV10 single point on a slab in our DFT code, with a search for lower electronic states, 2 runs (100 to 120 atoms): 266 to 373 s each on 16 vCPUs (AMD EPYC).", "optB88-vdW single point on a slab in our DFT code, with a search for lower electronic states, 2 runs (100 to 120 atoms): 78 to 140 s each on 16 vCPUs (AMD EPYC).", "RPBE single point on a slab in our DFT code, with a search for lower electronic states, 2 runs (100 to 120 atoms): 54 to 92 s each on 16 vCPUs (AMD EPYC).", "searches for saddles and their ends with a learned potential, and not DFT (120 atoms): 30 s on one shared H100.", "rev-vdW-DF2 force constants of an adsorbate by finite differences in our DFT code, 4 runs (120 atoms): 1,000 to 1,214 s each on 16 vCPUs (AMD EPYC)."]}